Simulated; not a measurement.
{"what": "The least recoil energy that knocks Hf off a surface, as in sputtering and in the ion step of plasma atomic layer etching", "surface": "a rearranged form of bare monoclinic HfO₂(001), then modified (O replaced by 2 Cl: 3 in the cell, or 2.8 per nm²)", "kick": "It's given to the Hf atom, along the outward normal.", "series": "Other records change the material, its ending, the modifier, its coverage, the kicked atoms or the angle.", "method": "Born–Oppenheimer molecular dynamics in plane-wave PAW DFT, with r²SCAN in VASP, a cutoff of 400 eV and no dipole correction. It has Γ alone, Gaussian smearing of 0.08 eV, whose free energy it follows, and the PAW files Cl, Hf_pv and O.", "search": "The kicked atoms are given one common velocity, and the rest start still, at 0 K. Velocity Verlet moves them on VASP's forces, with no thermostat and a time step that keeps each move under about 0.1 Å. As bonds stretch, the electrons are solved again from spin-polarised starts, and a lower state is taken. A trial near the threshold then goes back to about where that state became the lower. The energy that it still gains is added to the outward motion of the kicked atoms and their ligands. A trial ends once the leading atom has turned back, or has come clear, with whatever it carries, by 2.5 Å more than the covalent radii's sum and at least 4 Å, or by 0.8 Å less once it's over the whole slab and pulled by under 0.2 eV/Å. One that does neither in 1.6 ps or 700 steps, or that nears the slab's next image, counts as not leaving. One that is clear counts as leaving if it has energy to spare. That is its kinetic energy along the normal, less the binding that remains and the numerical drift of the total energy, of which a hot molecule, or one with atoms that weren't kicked, is charged only its rise's share. The binding comes from the slab and the fragment calculated apart, each neutral and as it stands. Kicks are tried until one that takes it off and one that doesn't lie within 6%. That assumes that a stronger kick never does less, which can fail where the atom runs into others or can take them with it. Where that seemed likely, a weaker kick was tried too.", "limits": "This is one site and one direction, and counts only the first flight. What leaves is taken to be neutral, and the electrons stay in their lowest state that was found. Their total spin is free to change, which a real flight may be too quick for, and would then cost more. There are no vibrations, which would spread the threshold, and no spin–orbit coupling, which would lower it for a heavy open-shell atom. It isn't the ion energy at which sputtering begins, since an ion passes on only part of its energy, and that has to be turned outwards.", "check_against_measurements": "Three thresholds in r²SCAN were checked against electron-beam damage. A threshold's largest part is the energy to free an atom, which was checked by 24 elements' cohesive energies, without zero-point or spin–orbit terms. In r²SCAN those are a mean of 0.36 eV (6%) off, and the differences between elements 0.51 eV (25%), of which 94% have the right sign. The three thresholds meet the marks that were set beforehand, and those differences miss theirs, of 20%. Neither check has a surface of this sort, so it's unchecked.", "slab": "Hf₃₂Cl₆O₆₁, over 106 Å². The slab was cut from the bulk crystal, with 4 trilayers, of which the lowest is held. Its back is bare and relaxed. All that, and any count in its name, describes the surface as it was first made. A further search with nothing added, on learned potentials and then in DFT, found a rearranged form, which is the start here. Its energy against the first, in eV a cell, is -0.35 in r²SCAN+rVV10, -0.07 in RPBE and -0.15 in rev-vdW-DF2. Back bonds broken: 2 Hf–O. New ones: 2 Hf–O. A real surface needn't have this form. The modified layer is the lowest, in r²SCAN+rVV10 in our DFT code, of those that learned potentials proposed after 6,129 trial structures. A plasma leaves a layer that is less ordered, and often thicker. Its lattice is r²SCAN+rVV10's, from our DFT code. Its free atoms were relaxed in r²SCAN in VASP, to a largest force of 0.04 eV/Å.", "threshold_in_r²SCAN": {"eV": 14.8, "between_eV": [14.46, 15.22], "found": "as the middle of those two kicks, to within 2.6%", "the_Hf_leaves_just_above_it_as": "HfCl₂O"}, "the_kicked_atoms": {"about": "In r²SCAN, before the kick. Bonds are judged by distance, up to 1.25 times the covalent radii's sum, but none is counted between a compound's cations, and only one for an H on a non-metal. Bader's charges scatter by about 0.1 e between like atoms.", "kicked_mass_Da": 178.5, "depth_of_the_Hf_under_the_highest_atom_Å": 3.39, "bonds_to_the_rest_Å": {"Hf–O": [1.96, 2.01, 2.02, 2.17], "Hf–Cl": [2.57, 2.61]}, "in_the_way": "Going straight, a kicked Hf would pass 1.99 Å from Cl 94. They're 2.61 Å apart at rest, and their covalent radii sum to 2.77. That atom is carried off too.", "Bader_charges_e": {"the_kicked_Hf": 2.56, "mean_of_the_atoms_that_hold_it": {"Cl": -0.68, "O": -1.27}}, "the_slab's_gap_on_these_k_points_eV": 4.29}, "frozen_removal_energy": {"about": "The energy to take the kicked atoms far away with every atom frozen, theirs and the slab's, as single points on the r²SCAN structure. The slab and the free atoms are each neutral, and each the lowest that a few starting spins led to. The other methods start from r²SCAN's electronic states, and only rVV10 has long-range dispersion. Nothing relaxes, so it's more than a desorption energy.", "eV": {"r²SCAN": 23.82, "r²SCAN+rVV10": 24.15, "PBEsol": 23.73, "RPBE": 21.45, "HSE06": 23.94}, "the_methods": "agree that it costs energy", "spread_eV": 2.71, "spread_%_of_r²SCAN's": 11.4, "moments_in_r²SCAN_μB": {"free Hf": 2, "the slab that is left": 4.0}}, "trials_in_r²SCAN": [{"kick_eV": 14.46, "outcome": "the Hf turned back", "after_fs": 235, "steps_calculated": 82, "highest_rise_Å": 3.0, "drift_of_the_total_energy_%_of_the_kick": 2.7}, {"kick_eV": 15.22, "outcome": "HfCl₂O leaves", "after_fs": 592, "steps_calculated": 201, "highest_rise_Å": 6.38, "binding_that_remains_eV": 0.09, "spare_eV": 0.13, "drift_of_the_total_energy_%_of_the_kick": 7.0}, {"kick_eV": 16.03, "outcome": "HfCl₂O leaves", "after_fs": 454, "steps_calculated": 163, "highest_rise_Å": 6.4, "binding_that_remains_eV": 0.03, "spare_eV": 1.02, "drift_of_the_total_energy_%_of_the_kick": 6.1}, {"kick_eV": 17.09, "outcome": "HfCl₂O leaves", "after_fs": 350, "steps_calculated": 130, "highest_rise_Å": 6.18, "binding_that_remains_eV": 0.12, "spare_eV": 1.96, "drift_of_the_total_energy_%_of_the_kick": 4.0}, {"kick_eV": 20.19, "outcome": "HfCl₂O leaves", "after_fs": 248, "steps_calculated": 109, "highest_rise_Å": 6.12, "kinetic_energy_along_the_normal_eV": 5.77, "binding_that_remains_eV": 0.04, "spare_eV": 5.35, "drift_of_the_total_energy_%_of_the_kick": 3.1}, {"kick_eV": 33.65, "outcome": "HfCl₂O leaves", "after_fs": 146, "steps_calculated": 84, "highest_rise_Å": 6.17, "kinetic_energy_along_the_normal_eV": 16.9, "binding_that_remains_eV": 0.06, "spare_eV": 16.51, "drift_of_the_total_energy_%_of_the_kick": 1.2}], "the_slowest_flight_that_left": {"about": "In r²SCAN, after the kick of 15.22 eV. The rise, the kinetic energy and the pull are along the normal, for the centre of mass of the kicked atoms with any ligands that hung on them, less any that have broken away. Their moment is that within the PAW spheres, which hold only part of it.", "columns": ["fs", "rise_Å", "kinetic_energy_eV", "the_cell's_potential_energy_eV", "pull_back_eV_per_Å", "moment_μB"], "rows": [[14.43, 0.57, 12.57, 7.84, 0.0], [27.44, 1.01, 8.91, 4.71, 7.87, 0.0], [45.32, 1.5, 5.72, 6.13, 5.0, 0.0], [69.32, 2.04, 3.69, 8.76, 3.48, 0.0], [96.31, 2.52, 2.36, 10.02, 1.64, 0.0], [135.31, 3.02, 0.88, 10.36, 1.62, 0.0], [192.31, 3.51, 0.78, 10.28, 1.37, 0.0], [291.3, 4.02, 1.04, 10.23, -4.42, 0.0], [354.3, 4.51, 0.17, 11.28, -1.49, 0.0], [405.3, 5.0, 1.12, 11.23, 3.97, 0.0], [483.82, 5.51, 0.95, 10.24, 0.66, 0.0], [549.82, 6.01, 0.37, 10.38, -0.08, 0.0]], "hardest_pull_eV_per_Å": 8.53, "at_a_rise_of_Å": 0.74, "as_HfCl₂O_comes_clear": {"angle_from_the_normal_deg": 23, "kinetic_energy_of_its_sideways_motion_eV": 0.11, "kinetic_energy_of_its_rotation_and_vibration_eV": 1.84, "kinetic_energy_of_the_slab_eV": 3.28, "largest_move_of_an_atom_of_the_slab_Å": 1.92}}, "least_energy_of_a_particle_that_could_give_the_kick": {"about": "By the kinematics of one elastic head-on collision, from the r²SCAN threshold. They hold only for one direct hit from behind the atom, as by an electron that has crossed a thin foil, and aren't thresholds for a plasma's ions.", "an_ion_eV": {"He": 173.0, "Ne": 40.7, "Ar": 24.8, "Kr": 17.1, "Xe": 15.2}, "an_electron_keV": 712.0}, "tests_of_the_method": {"The frozen removal energy in r²SCAN on a shifted 2×2 mesh": {"eV": 23.91, "difference_eV": 0.09, "difference_%": 0.4}}, "structure": {"about": "In Å, with atoms counted from 0.", "cell": [[10.179, 0.0, 0.0], [0.0, 10.368, 0.0], [0.0, 0.0, 26.4]], "symbols": ["O", "O", "O", "O", "O", "O", "O", "O", "Hf", "Hf", "Hf", "Hf", "Hf", "Hf", "Hf", "Hf", "O", "O", "O", "O", "O", "O", "O", "O", "O", "O", "O", "O", "O", "O", "O", "O", "Hf", "Hf", "Hf", "Hf", "Hf", "Hf", "Hf", "Hf", "O", "O", "O", "O", "O", "O", "O", "O", "O", "O", "O", "O", "O", "O", "O", "O", "Hf", "Hf", "Hf", "Hf", "Hf", "Hf", "Hf", "Hf", "O", "O", "O", "O", "O", "O", "O", "O", "O", "O", "O", "O", "O", "O", "O", "O", "Hf", "Hf", "Hf", "Hf", "Hf", "Hf", "Hf", "Hf", "O", "O", "O", "O", "O", "Cl", "Cl", "Cl", "Cl", "Cl", "Cl"], "positions": [[4.043, 3.686, 2.0], [4.043, 8.87, 2.0], [9.132, 3.686, 2.0], [9.132, 8.87, 2.0], [1.29, 1.035, 2.263], [1.29, 6.219, 2.263], [6.38, 1.035, 2.263], [6.38, 6.219, 2.263], [2.806, 4.949, 2.895], [2.806, 10.134, 2.895], [7.896, 4.949, 2.895], [7.896, 10.134, 2.895], [0.106, 2.399, 3.099], [0.106, 7.583, 3.099], [5.196, 2.399, 3.099], [5.196, 7.583, 3.099], [1.55, 3.67, 3.667], [1.55, 8.854, 3.667], [6.64, 3.67, 3.667], [6.64, 8.854, 3.667], [3.633, 1.3, 3.998], [3.633, 6.484, 3.998], [8.723, 1.3, 3.998], [8.723, 6.484, 3.998], [3.928, 3.982, 4.572], [3.922, 9.155, 4.584], [9.012, 3.985, 4.589], [9.01, 9.163, 4.555], [0.854, 1.621, 5.01], [0.855, 6.802, 5.011], [5.96, 1.598, 4.994], [5.95, 6.794, 5.003], [2.476, 2.805, 5.44], [2.476, 7.99, 5.46], [7.575, 2.803, 5.459], [7.567, 7.995, 5.45], [4.762, 0.218, 5.825], [4.756, 5.408, 5.82], [9.831, 0.209, 5.81], [9.846, 5.414, 5.845], [1.274, 4.217, 6.246], [1.26, 9.383, 6.252], [6.351, 4.205, 6.244], [6.313, 9.32, 6.309], [3.171, 1.286, 6.707], [3.183, 6.472, 6.748], [8.27, 1.264, 6.709], [8.249, 6.477, 6.758], [3.612, 3.827, 7.126], [3.574, 8.995, 7.167], [8.707, 3.781, 7.166], [8.711, 9.011, 7.085], [0.405, 0.916, 7.713], [0.419, 6.129, 7.714], [5.51, 0.971, 7.65], [5.532, 6.161, 7.72], [2.069, 4.971, 8.042], [2.042, 10.128, 8.057], [7.186, 4.916, 8.068], [7.205, 10.157, 8.075], [4.32, 2.374, 8.409], [4.347, 7.587, 8.493], [9.402, 2.318, 8.536], [9.263, 7.565, 8.506], [0.927, 3.495, 8.835], [0.792, 8.717, 8.874], [5.992, 3.475, 8.819], [5.713, 9.017, 8.994], [2.794, 1.293, 9.311], [2.83, 6.453, 9.436], [7.739, 1.37, 9.279], [7.913, 6.271, 9.421], [3.28, 3.964, 9.725], [3.089, 9.14, 9.794], [8.357, 3.835, 9.749], [8.1, 8.949, 9.578], [5.064, 1.675, 10.42], [5.206, 6.945, 10.368], [0.03, 1.709, 10.503], [-0.036, 6.787, 10.356], [1.665, 2.954, 10.704], [1.583, 7.867, 10.554], [6.786, 2.714, 10.614], [6.509, 8.425, 10.79], [3.761, 0.291, 10.977], [4.189, 5.298, 10.984], [10.392, 0.526, 12.14], [8.999, 5.275, 11.015], [0.53, 4.391, 11.366], [0.814, 9.121, 11.832], [2.172, 1.183, 11.871], [5.831, 4.377, 11.218], [5.155, 9.494, 11.708], [2.979, 6.986, 12.508], [8.142, 3.477, 12.698], [10.4, 1.116, 14.407], [3.214, 3.774, 12.719], [7.837, 0.238, 12.146], [7.77, 6.962, 12.518]], "held_atoms": [0, 1, 2, 3, 4, 5, 6, 7, 8, 9, 10, 11, 12, 13, 14, 15, 16, 17, 18, 19, 20, 21, 22, 23], "kicked_atoms": [87], "direction_of_the_kick": [0, 0, 1], "moves_of_over_0.2_Å_by_the_end_of_the_trial_at_15.22_eV": {"O 55": [0.07, 0.1, -0.16], "Hf 57": [-0.04, -0.17, 0.12], "Hf 62": [-0.04, 0.19, -0.03], "Hf 63": [0.05, -0.25, 0.11], "O 66": [-0.13, 0.23, -0.09], "O 71": [-0.29, 0.33, -0.02], "O 74": [-0.08, 0.11, -0.19], "O 75": [0.1, 0.19, 0.05], "O 79": [0.03, -0.24, -0.06], "Hf 80": [0.22, -0.28, -0.29], "Hf 81": [-0.19, -0.2, 0.14], "Hf 82": [-0.03, 0.12, -0.17], "Hf 83": [0.12, -0.05, -0.35], "Hf 84": [0.2, -0.12, -0.2], "Hf 86": [0.19, 0.1, 0.06], "Hf 87": [1.65, -0.35, 6.38], "O 88": [0.05, 1.65, 7.31], "O 89": [-0.32, -0.03, -0.02], "O 90": [0.21, -0.26, -0.1], "O 91": [-0.04, -0.04, 0.26], "O 92": [0.3, 0.07, -0.15], "Cl 94": [4.68, 1.39, 4.07], "Cl 95": [0.39, 0.73, -0.26], "Cl 96": [-0.78, 0.14, -0.26], "Cl 97": [-0.04, 1.88, 0.4], "Cl 98": [0.73, -1.62, 3.62]}}, "run_times": ["r²SCAN relaxation in VASP (99 atoms): 942 s on 16 vCPUs (AMD EPYC).", "single point in VASP (r²SCAN), 9 runs (95 to 99 atoms): 172 to 2,465 s each on 16 vCPUs (AMD EPYC, Intel Xeon).", "single points of a free atom or molecule in VASP, in several spin states (r²SCAN), 6 runs (1 to 4 atoms): 110 to 712 s each on 16 vCPUs (AMD EPYC, Intel Xeon).", "a leg of a r²SCAN trajectory in VASP, 23 runs (99 atoms): 640 to 5,306 s each on 16 vCPUs (AMD EPYC, Intel Xeon).", "single points in VASP (r²SCAN, r²SCAN+rVV10, PBEsol, RPBE), 2 runs (98 to 99 atoms): 265 to 1,881 s each on 16 vCPUs (AMD EPYC, Intel Xeon).", "single points of a free atom or molecule in VASP, in several spin states (r²SCAN, r²SCAN+rVV10, PBEsol, RPBE) (1 atoms): 642 s on 16 vCPUs (AMD EPYC).", "r²SCAN single point in VASP, with Bader's charges by critic2 (99 atoms): 238 s on 16 vCPUs (AMD EPYC).", "single points in VASP (r²SCAN, HSE06), 2 runs (98 to 99 atoms): 1,044 to 2,733 s each on 16 vCPUs (AMD EPYC, Intel Xeon).", "single points of a free atom or molecule in VASP, in several spin states (r²SCAN, HSE06) (1 atoms): 798 s on 16 vCPUs (Intel Xeon)."]}